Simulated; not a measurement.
{"formula": "BaBi2Sb", "space_group": "C2/m", "property": "plasma frequency and Fermi velocity", "method": {"name": "r²SCAN+rVV10", "program": "The DFT code and BoltzTraP2 26.3.1", "known_error": "In our tests on 28 metals, its plasma frequencies missed the measured ones by 13% in the median and were mostly too high, most of all in the magnets Fe and FeSn, at 1.7 and 2.6 times the measured."}, "notes": ["BoltzTraP2 interpolated the bands from 1074 irreducible k-points. The sums over the Fermi surface are at 300 K, without spin–orbit coupling. The plasma frequency is Drude's, unscreened. All electrons are taken to have one mean free path λ, which isn't calculated. Correlations that make electrons heavier are left out."], "values": {"plasma_frequency_eV": 4.48, "rms_fermi_velocity_1e5_m_per_s": 8.53, "resistivity_times_mean_free_path_1e-16_ohm_m2": 22.1, "lowest_plasma_frequency_eV": 1.85, "highest_plasma_frequency_eV": 5.78, "resistivity_times_mean_free_path_along_best_axis_1e-16_ohm_m2": 13.8, "resistivity_times_mean_free_path_along_worst_axis_1e-16_ohm_m2": 92.0}, "structure": {"cell": {"a": 12.211, "b": 4.315, "c": 5.73, "beta": 112.19}, "sites": [["Ba", "2a", 0, 0, 0], ["Bi", "4i", 0.2123, 0, 0.6567], ["Sb", "2d", 0, 0.5, 0.5]], "relaxed_in": "r²SCAN+rVV10", "starting_structure": "a calculated one from the Alexandria database"}, "ground_state": {"method": "r²SCAN+rVV10", "program": "dft", "energy_above_hull_meV_per_atom": 76, "magnetic_order": "none"}, "notes_on_the_results": {"notes": ["The plasma frequency is 5.78 eV along b, 4.85 at 5° from a and 1.85 at 5° from the normal to the ab plane, with a root mean square of 4.48. On their own k-mesh, these sums have 0.37 states per eV and atom at the Fermi level.", "The resistivity times λ is 13.8 × 10⁻¹⁶ Ω m² along b, 19.1 at 3° from a and 92.0 at 3° from the normal to the ab plane, with a harmonic mean of 22.1."]}, "run_times": {"this_property": ["r²SCAN+rVV10 single point with band energies (4 atoms, 360 k-points, bands at 146 k-points): 29 s on 4 vCPUs (Intel Xeon).", "r²SCAN+rVV10 single point with band energies, 4 runs (4 atoms, 360 k-points): from 16 s (bands at 320 k-points) to 23 s (bands at 1,074 k-points) on 16 vCPUs (Intel Xeon), summing to 78 s.", "BoltzTraP2, band interpolation and Boltzmann transport, 3 runs (4 atoms, 3 bands): from 6 s (146 irreducible k-points) to 10 s (1,074 irreducible k-points) on 4 vCPUs (AMD EPYC), summing to 22 s.", "Together these used 24 vCPU-minutes."]}}